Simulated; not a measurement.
{"formula": "Ba4SrS5", "space_group": "Immm", "property": "Bader charges", "method": {"name": "r²SCAN+rVV10, with Bader's analysis of the density", "program": "our DFT code", "known_error": "In our tests on over 100 crystals, our DFT code's and VASP's mean charges of an element differed by 0.01 e in the median, and by about 0.3 e at most, in perchlorates, where our DFT code's match a calculation with all the electrons."}, "notes": ["A Bader charge is not an oxidation state: in a salt it's usually smaller, and in an alloy it also counts how the atoms share the space.", "Our own script averages the atoms' charges, and gives any maximum of the density on a bond between two like atoms of a non-metal or metalloid to those atoms.", "The remaining notes are on the crystal's structure and ground state.", "The gap in r²SCAN+rVV10 is typically 20 to 30% too narrow, by our tests."], "structure": {"cell": {"a": 4.46, "b": 6.33, "c": 22.366}, "sites": [["Ba", "4i", 0, 0, 0.1976], ["Ba", "4i", 0, 0, 0.4012], ["Sr", "2a", 0, 0, 0], ["S", "2d", 0.5, 0, 0.5], ["S", "4j", 0.5, 0, 0.094], ["S", "4j", 0.5, 0, 0.2988]], "relaxed_in": "r²SCAN+rVV10", "starting_structure": "a calculated one from the Alexandria database"}, "values": {"mean_charges_e": {"Ba": 1.46, "Sr": 1.54, "S": -1.47}, "mean_basin_volumes_Å3": {"Ba": 27.4, "Sr": 20.1, "S": 37.2}}, "ground_state": {"method": "r²SCAN+rVV10", "program": "our DFT code", "energy_above_hull_meV_per_atom": 12, "magnetic_order": "none"}, "run_times": {"this_property": ["Our DFT code, r²SCAN+rVV10 single point with Bader charges (10 atoms, 120 k-points): 22 s on 4 vCPUs (AMD EPYC)."]}}